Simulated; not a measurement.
{"formula": "V2AlC", "space_group": "P6_3/mmc", "property": "the elastic constants, and the bulk, shear and Young's moduli, in a hybrid", "method": {"name": "small strains in a hybrid, starting from the crystal as relaxed in HSEsol", "program": "dft", "run_in": "HSEsol", "as_run": ["The DFT code strained the relaxed crystal in HSEsol. Its stresses are corrected for a coarse k-mesh by runs of r²SCAN. r²SCAN has next to no gap there, so that correction is rough."], "in_general": "The crystal is strained slightly along each independent direction, in the hybrid that relaxed it and its own magnetic order. Each cell's atoms are relaxed on a coarse k-mesh, and r²SCAN's change of stress on a fine one corrects for that, except in a magnetic or correlated insulator, or where a strain nearly closes r²SCAN's gap. The moduli are Hill's means at 0 K. The DFT code relaxes the crystal and each strained cell's atoms, and gives the stresses. Our own scripts combine them and fit the constants.", "caveats": ["Those differ slightly, which adds to the error of any difference between the runs, and can by itself fail a check."]}, "caution": "Some of these results are doubtful; see the notes after them.", "structure": {"cell": {"a": 2.857, "c": 12.918}, "sites": [["V", "4f", "1/3", "2/3", 0.5848], ["Al", "2c", "1/3", "2/3", 0.25], ["C", "2a", 0, 0, 0]], "relaxed_in": "HSEsol", "starting_structure": "a calculated one from the Materials Project"}, "values": {"bulk_modulus_in_GPa": 205, "shear_modulus_in_GPa": 147, "Young's_modulus_in_GPa": 356}, "notes_on_the_results": {"notes": ["The DFT code strained the relaxed crystal in HSEsol. Its stresses are corrected for a coarse k-mesh by runs of r²SCAN. r²SCAN has next to no gap there, so that correction is rough.", "Elastic constants in GPa (atoms relaxed under strains of about 2%, x along a and y in the plane of a and b): C₁₁ = 384, C₁₂ = 94.7, C₁₃ = 130, C₃₃ = 364, C₄₄ = 170.", "A polycrystal, by Hill's mean: bulk modulus 205 GPa, shear modulus 147 GPa, Young's modulus 356 GPa, Poisson's ratio 0.21.", "With 300 k-points on the coarse mesh in place of 162, the bulk and shear moduli are 205 and 146 GPa, and single strains' stiffnesses move by up to 1%.", "Held at the hybrid's lattice and not its own, and with its atoms relaxed, r²SCAN gives a bulk modulus of 217 GPa and a shear modulus of 150 GPa."], "on_the_method": {"caveats": ["With 300 k-points on the coarse mesh in place of 162, the bulk and shear moduli are 205 and 146 GPa, and single strains' stiffnesses move by up to 1%."]}}, "run_times": {"this_calculation": ["r²SCAN relaxation in a fixed cell for the elastic constants, 5 runs (8 atoms, 3,456 k-points): from 11 s (3 steps) to 2.7 min (4 steps) on 16 vCPUs, summing to 7.2 min.", "HSEsol relaxation in a fixed cell for the elastic constants, 4 runs (8 atoms, 162 k-points, 4 steps): 41 s to 2.2 min each on 16 vCPUs, summing to 5.4 min.", "r²SCAN single point for the elastic constants, 8 runs (8 atoms): from 5 s (162 k-points) to 9 s (300 k-points) on 4 vCPUs (Intel Xeon), summing to 53 s.", "r²SCAN single point for the elastic constants, 2 runs (8 atoms, 3,456 k-points): 18 to 19 s each on 4 vCPUs (Intel Xeon).", "r²SCAN single point for the elastic constants, 2 runs (8 atoms, 3,456 k-points): 10 to 21 s each on 16 vCPUs.", "HSEsol single point for the elastic constants, 4 runs (8 atoms, 300 k-points): 22 s to 2.1 min each on 16 vCPUs, summing to 4.6 min.", "Together these used 4.8 vCPU-hours."]}}